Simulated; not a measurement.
{"formula": "YPd3Ge2", "space_group": "P6_3/mmc", "property": "relaxed structure and formation energy", "method": {"name": "r²SCAN", "program": "dft", "known_error": "On alloys and other crystals with few anions or none in our tests, it missed measured formation enthalpies by 0.05 eV per atom and volumes by 1.5% on average. Its competing phases and elements may have used any of our builds. Put on one zero, their energies agreed within 0.13 meV per atom in nine of ten, but about one magnetic run in fifty ended in another state."}, "notes": ["A learned potential took the relaxation's first steps, and DFT finished it. No distortion of lower symmetry was looked for, except any that an order of spins or orbitals brings, so the crystal may be unstable against one.", "The hull is built from a list of measured and predicted phases of these elements, in the same method. Most of those were relaxed by a learned potential and then loosely by DFT, which in a few left the potential's cell as it was.", "In our tests the cohesive energies of 22 transition metals missed by 0.4 eV per atom on average, and a compound carries its elements' errors in proportion.", "The states at the Fermi level are averaged over about 0.1 eV.", "A label such as Pd1 counts that element's sites, in the structure's order.", "The formation energy is relative to hcp Y (ferromagnetic in r²SCAN, unlike the real metal; the moments lower that metal by about 40 meV per Y atom), fcc Pd (ferromagnetic in r²SCAN, unlike the real metal; the moments lower that metal by about 10 meV per Pd atom) and diamond Ge."], "values": {"formation_energy_eV_per_atom": -0.748, "energy_above_hull_meV_per_atom": 60, "cohesive_energy_eV_per_atom": 4.78, "band_gap_eV": 0.0, "states_at_fermi_level_per_eV_per_atom": 0.42, "unenhanced_sommerfeld_coefficient_mJ_per_K2_per_mol_of_atoms": 0.99, "density_g_per_cm3": 8.78, "volume_Å3_per_atom": 17.44, "magnetic_order": "none", "dimensions_of_bonding": 3, "is_polar": false, "nearest_neighbours_Å": {"Pd–Ge": 2.5, "Pd–Pd": 2.76, "Y–Ge": 3.07}, "neighbours": {"Y": "6 Ge at 3.07 Å and 8 Pd (6 at 3.23 and 2 at 3.26 Å)", "Pd1": "6 Pd at 2.76 Å, 6 Ge at 2.88 Å and 2 Y at 3.26 Å", "Pd2": "4 Ge (3 at 2.50 and 1 at 2.65 Å), 3 Pd at 2.76 Å and 3 Y at 3.23 Å", "Ge": "7 Pd (3 at 2.50, 1 at 2.65 and 3 at 2.88 Å) and 3 Y at 3.07 Å"}, "shortest_distances_of_other_pairs_Å": {"Ge–Ge": 3.6}, "lowest_mixture_of_other_formulas": [{"formula": "YPd5Ge3", "space_group": "Pnma", "share_of_atoms": 0.75, "formation_energy_eV_per_atom": -0.719, "structure_is_by_analogy": true}, {"formula": "YPdGe", "space_group": "Pmmn", "share_of_atoms": 0.25, "formation_energy_eV_per_atom": -1.053, "structure_is_by_analogy": true}], "energy_above_that_mixture_meV_per_atom": 55}, "structure": {"cell": {"a": 4.306, "c": 13.038}, "sites": [["Y", "2b", 0, 0, 0.25], ["Pd", "2a", 0, 0, 0], ["Pd", "4f", "1/3", "2/3", 0.0917], ["Ge", "4f", "1/3", "2/3", 0.6119]], "relaxed_in": "r²SCAN", "before_relaxation": {"source": "a calculated one from the Alexandria database", "space_group": "P6_3/mmc", "cell": {"a": 4.387, "c": 12.727}, "sites": [["Y", "2b", 0, 0, 0.25], ["Pd", "2a", 0, 0, 0], ["Pd", "4f", "1/3", "2/3", 0.0963], ["Ge", "4f", "1/3", "2/3", 0.6116]]}}, "notes_on_the_results": {"notes": ["The crystal lies 60 meV per atom above another structure of this formula, one from Alexandria in space group C2/m. That structure has a formation energy of −0.809 eV per atom and 17.5 Å³ per atom, and is listed with 18 atoms in its primitive cell. On its own mesh of k-points, that structure's gap is zero in r²SCAN.", "No lower state came from starting with parallel spins."]}, "run_times": {"relaxation_and_ground_state": ["The learned potential PET-MAD, first guess at the structure, which DFT may not use (12 atoms): 10 s on 4 vCPUs (AMD EPYC).", "r²SCAN single point, 5 runs (12 atoms): from 9 s (192 k-points, light settings) to 26 s (576 k-points) on 4 vCPUs (Intel Xeon), summing to 95 s.", "r²SCAN relaxation, 2 runs (12 atoms): 6 s (243 k-points, 6 steps) and 26 s (576 k-points, 5 steps) on 16 vCPUs (Intel Xeon).", "r²SCAN single point with band energies (12 atoms, 243 k-points, bands at 101 k-points): 10 s on 16 vCPUs (Intel Xeon).", "Together these used 18 vCPU-minutes."]}}